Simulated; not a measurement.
{"formula": "CoNi6Pt5", "space_group": "Immm", "property": "relaxed structure and formation energy", "method": {"name": "r²SCAN", "program": "dft", "known_error": "On magnetic metals in our tests, it missed measured formation enthalpies by 0.08 eV per atom and volumes by 2% on average. Its competing phases and elements may have used any of our builds. Put on one zero, their energies agreed within 0.13 meV per atom in nine of ten, but about one magnetic run in fifty ended in another state."}, "notes": ["A learned potential took the relaxation's first steps, and DFT finished it. No distortion of lower symmetry was looked for, except any that an order of spins or orbitals brings, so the crystal may be unstable against one.", "The values with spin–orbit coupling rest on a further run, with no atom moved and the spins started along c. All the others leave it out.", "The hull is built from a list of measured and predicted phases of these elements, in the same method. Most of those were relaxed by a learned potential and then loosely by DFT, which in a few left the potential's cell as it was.", "In our tests the cohesive energies of 22 transition metals missed by 0.4 eV per atom on average, and a compound carries its elements' errors in proportion.", "The states at the Fermi level are averaged over about 0.1 eV.", "A label such as Ni1 counts that element's sites, in the structure's order.", "The formation energy is relative to ferromagnetic fcc Co (lower in r²SCAN than its usual form), ferromagnetic fcc Ni and fcc Pt.", "Our list of phases has no other structure of this formula, so none was compared.", "r²SCAN puts the magnetic metals Cr, Fe and Co too low in energy beside many of their compounds, so one that has been made can seem unstable, most of all where that element is among its competing phases. In our tests, the formation energies of CoSb, Co₂P, Zr₂Co, HfCo₂, FeGe, FeSi and Cr₃Si lay about 0.1 to 0.2 eV per atom above measured ones, but those of Pt's alloys with Cr or Fe (CrPt₃, FePt, FePt₃ and Fe₃Pt) lay about as far below.", "r²SCAN can give a metal moments that are too large, or that the real one lacks, and can choose the wrong order."], "values": {"formation_energy_eV_per_atom": -0.105, "energy_above_hull_meV_per_atom": 17, "cohesive_energy_eV_per_atom": 5.19, "band_gap_eV": 0.0, "states_at_fermi_level_per_eV_per_atom": 1.18, "unenhanced_sommerfeld_coefficient_mJ_per_K2_per_mol_of_atoms": 2.78, "density_g_per_cm3": 15.03, "volume_Å3_per_atom": 12.76, "magnetic_order": "ferromagnetic", "kind_of_order_is_decided_in_this_method": true, "net_moment_μB_per_formula_unit": 8.98, "formation_energy_with_spin_orbit_eV_per_atom": -0.099, "band_gap_with_spin_orbit_eV": 0.0, "states_at_fermi_level_with_spin_orbit_per_eV_per_atom": 1.2, "dimensions_of_bonding": 3, "is_polar": false, "nearest_neighbours_Å": {"Ni–Pt": 2.53, "Co–Ni": 2.57}, "neighbours": {"Co": "8 Ni (4 at 2.57 and 4 at 2.58 Å) and 4 Pt at 2.60 Å [cuboctahedron]", "Ni1": "6 Pt (2 at 2.53, 2 at 2.62 and 2 at 2.64 Å), 2 Co at 2.58 Å and 4 Ni at 2.64 Å [cuboctahedron]", "Ni2": "1 Co at 2.57 Å, 7 Pt at 2.59 to 2.70 Å and 4 Ni (2 at 2.64 and 2 at 2.70 Å) [cuboctahedron]", "Pt1": "8 Ni (4 at 2.60 and 4 at 2.62 Å) and 4 Pt at 2.67 Å [cuboctahedron]", "Pt2": "8 Ni (2 at 2.60, 4 at 2.62 and 2 at 2.64 Å) and 4 Pt (2 at 2.67 and 2 at 2.71 Å) [cuboctahedron]", "Pt3": "8 Ni (2 at 2.53, 4 at 2.59 and 2 at 2.70 Å), 2 Co at 2.60 Å and 2 Pt at 2.71 Å [cuboctahedron]"}, "shortest_distances_of_other_pairs_Å": {"Co–Co": 3.76}, "lowest_mixture_of_other_formulas": [{"formula": "NiPt", "space_group": "P4/mmm", "share_of_atoms": 0.667, "formation_energy_eV_per_atom": -0.132, "structure_is_from": "the Materials Project"}, {"formula": "Ni3Pt", "space_group": "Pm-3m", "share_of_atoms": 0.167, "formation_energy_eV_per_atom": -0.09, "structure_is_from": "the Materials Project"}, {"formula": "Co2NiPt", "space_group": "Cmcm", "share_of_atoms": 0.167, "formation_energy_eV_per_atom": -0.117, "structure_is_from": "our own calculations"}], "energy_above_that_mixture_meV_per_atom": 17}, "structure": {"cell": {"a": 3.761, "b": 7.208, "c": 11.299}, "sites": [["Co", "2a", 0, 0, 0], ["Ni", "4h", 0, 0.254, 0.5], ["Ni", "8l", 0, 0.2472, 0.1643], ["Pt", "2d", 0.5, 0, 0.5], ["Pt", "4i", 0, 0, 0.3322], ["Pt", "4j", 0.5, 0, 0.1594]], "relaxed_in": "r²SCAN", "before_relaxation": {"source": "a calculated one from the Alexandria database", "space_group": "Immm", "cell": {"a": 3.787, "b": 7.298, "c": 11.366}, "sites": [["Co", "2a", 0, 0, 0], ["Ni", "4h", 0, 0.2546, 0.5], ["Ni", "8l", 0, 0.247, 0.1644], ["Pt", "2d", 0.5, 0, 0.5], ["Pt", "4i", 0, 0, 0.3323], ["Pt", "4j", 0.5, 0, 0.1595]]}}, "run_times": {"relaxation_and_ground_state": ["The learned potential PET-OMat, first guess at the structure, which DFT may not use (12 atoms): 11 s on 4 vCPUs (AMD EPYC).", "r²SCAN single point, 2 runs (12 atoms): 14 s (288 k-points, light settings) and 19 s (72 k-points, spin-polarised) on 4 vCPUs (AMD EPYC).", "r²SCAN single point, 16 runs (spin-polarised): from 10 s (12 atoms, 288 k-points, light settings) to 2.2 min (24 atoms, 144 k-points, light settings) on 16 vCPUs (AMD EPYC), summing to 10 min.", "r²SCAN relaxation, 5 runs (spin-polarised): from 20 s (12 atoms, 288 k-points, 5 steps) to 1.9 min (24 atoms, 144 k-points, 6 steps) on 16 vCPUs (AMD EPYC), summing to 4.9 min.", "r²SCAN single point (24 atoms, 144 k-points, spin-polarised, light settings): 2.1 min on 16 vCPUs (AMD EPYC).", "r²SCAN single point with band energies (12 atoms, 675 k-points, bands at 233 k-points, spin-polarised): 53 s on 16 vCPUs (AMD EPYC).", "r²SCAN single point with density of states (12 atoms, 135 k-points, 1,080-point k-mesh for the density of states, spin-polarised): 25 s on 16 vCPUs (AMD EPYC).", "r²SCAN+SOC single point with density of states (12 atoms, 135 k-points, 1,080-point k-mesh for the density of states): 52 s on 16 vCPUs (AMD EPYC).", "Together these used 5.2 vCPU-hours."]}}